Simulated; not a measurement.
{"formula": "Mg4P6N12S", "space_group": "I-43m", "property": "Seebeck coefficient against doping and temperature", "of": {"carriers": "holes"}, "method": {"name": "Boltzmann equation at a constant relaxation time, on HSE06's bands with spin–orbit coupling, as our own script fitted them to its levels and r²SCAN's", "program": "The DFT code and BoltzTraP2 26.3.1"}, "notes": ["BoltzTraP2 interpolated the bands from 61 k-points that symmetry leaves distinct, and misses further points near the edges by about 1 meV.", "Each mass is that of one parabolic band with as many holes and the same conductivity or Seebeck coefficient.", "While one sign of carrier conducts, the coefficient depends on how the relaxation time changes with energy, and not on its length. The second set of values has scattering in proportion to the density of states, which in doped crystals missed measurements by more, nearly always falling short, and sometimes had the wrong sign.", "Doping only moves the Fermi level in the static crystal's bands, which is crude at 10²¹ per cm³. Phonon drag and polarons are left out, and whether the crystal can be so doped or so heated isn't calculated.", "The remaining notes are on the crystal's structure and ground state.", "The gap in r²SCAN is typically 20 to 30% too narrow, by our tests."], "caution": "Some of these results are doubtful; see the notes after them.", "values": {"net_doping_per_cm3": [1e+18, 1e+19, 1e+20, 1e+21], "seebeck_coefficient_microvolt_per_K": {"300 K": [804, 606, 408, 211], "600 K": [854, 655, 457, 258], "900 K": [876, 677, 479, 279]}, "seebeck_coefficient_with_scattering_by_density_of_states_microvolt_per_K": {"300 K": [793, 595, 398, 211], "600 K": [894, 695, 497, 303], "900 K": [926, 728, 530, 331]}, "conductivity_over_relaxation_time_1e18_per_ohm_m_s": {"300 K": [0.0048, 0.048, 0.48, 4.5], "600 K": [0.0038, 0.038, 0.38, 3.7], "900 K": [0.0034, 0.034, 0.34, 3.3]}, "fermi_level_below_the_valence_band_top_eV": {"300 K": [-0.19, -0.13, -0.07, -0.01], "600 K": [-0.42, -0.3, -0.18, -0.06], "900 K": [-0.67, -0.49, -0.31, -0.12]}, "conductivity_mass_in_electron_masses": {"300 K": [5.8, 5.8, 5.9, 6.2], "600 K": [7.4, 7.4, 7.4, 7.6], "900 K": [8.4, 8.4, 8.4, 8.6]}, "seebeck_mass_in_electron_masses": {"300 K": [11, 11, 11, 11], "600 K": [8.1, 8.1, 8.1, 7.8], "900 K": [6.4, 6.4, 6.4, 6.2]}, "highest_power_factor_over_relaxation_time_1e10_W_per_m_K2_s": {"300 K": 20, "600 K": 25, "900 K": 26}, "doping_at_that_power_factor_per_cm3": {"300 K": 1e+21, "600 K": 1e+21, "900 K": 1e+21}, "seebeck_coefficient_at_that_power_factor_microvolt_per_K": {"300 K": 211, "600 K": 258, "900 K": 279}, "gap_of_these_bands_eV": 6.35}, "structure": {"cell": {"a": 8.285}, "sites": [["Mg", "8c", 0.1713, 0.1713, 0.1713], ["P", "12d", 0.25, 0.5, 0], ["N", "24g", 0.1428, 0.1428, 0.4173], ["S", "2a", 0, 0, 0]], "relaxed_in": "r²SCAN", "starting_structure": "a measured one from the Crystallography Open Database"}, "ground_state": {"method": "r²SCAN", "program": "dft", "energy_above_hull_meV_per_atom": 0, "magnetic_order": "none"}, "notes_on_the_results": {"notes": ["The holes are so heavy that they may hop rather than move in bands, which the calculation assumes.", "The bands are r²SCAN's, corrected by a fit to HSE06's own levels at 34 k-points. Near the edges the fit misses a point that is left out of it by about 2 meV, on average.", "The bands have a gap of 6.35 eV, against a gap of 5.52 eV in r²SCAN with spin–orbit coupling.", "Within 0.3 eV of their top, the valence bands have maxima at N (6 valleys), at H (one valley, 0.04 eV lower) and at Γ (one valley, 0.10 eV lower). Valleys with a barrier of under 15 meV between them count as one.", "The highest power factor is sought among the dopings of 10¹⁷ to 10²¹ per cm³ that give the coefficient the carriers' own sign, and leave the Fermi level within 0.5 eV of the gap. At 300, 600 and 900 K it is still rising at one of those limits."], "on_the_method": {"known_error": "In our only tests with gaps over 1 eV in r²SCAN, on three oxides and TiCoSb, whose gaps reach 2.2 eV, it fell short of all 14 measured coefficients, typically by a third."}}, "run_times": {"this_property": ["r²SCAN+SOC single point with band energies, 5 runs (23 atoms, 32 k-points): from 15 s (bands at 4 k-points) to 79 s (bands at 83 k-points) on 16 vCPUs (AMD EPYC), summing to 2.6 min.", "Gaussian-process model of a hybrid's correction to the bands, 3 runs: 1 to 2 s each on 4 vCPUs (AMD EPYC), summing to 5 s.", "HSE06+SOC single point with band energies, 3 runs (23 atoms, 3×3×3 k-mesh, light settings): from 2.3 min (bands at 9 k-points) to 2.5 min (bands at 12 k-points) on 32 vCPUs (AMD EPYC), summing to 7.3 min.", "BoltzTraP2, band interpolation and Boltzmann transport (23 atoms, 32 bands, 61 irreducible k-points): 10 s on 4 vCPUs (AMD EPYC).", "BoltzTraP2, band interpolation and search for valleys (23 atoms, 32 bands, 61 irreducible k-points): 2 s on 4 vCPUs (AMD EPYC).", "Together these used 4.6 vCPU-hours."]}}